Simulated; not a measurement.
{"formula": "La2TiTaN5", "space_group": "Cmc2_1", "property": "elastic stiffness", "method": {"name": "r²SCAN, from the stresses under small strains with the atoms relaxed, at 0 K", "program": "dft", "known_error": "In our tests of r²SCAN on semiconductors and insulators without moments, the bulk modulus was typically 6% from the measured one (167 crystals), and the shear modulus 4%, mostly too high (57)."}, "notes": ["The values leave out spin–orbit coupling."], "caution": "Some of these results are doubtful; see the notes after them.", "structure": {"cell": {"a": 3.357, "b": 13.645, "c": 10.83}, "sites": [["La", "4a", 0, 0.1041, 0], ["La", "4a", 0, 0.1402, 0.3864], ["Ti", "4a", 0, 0.4631, 0.2281], ["Ta", "4a", 0, 0.2187, 0.6703], ["N", "4a", 0, 0.0551, 0.6431], ["N", "4a", 0, 0.2783, 0.0364], ["N", "4a", 0, 0.3141, 0.2847], ["N", "4a", 0, 0.362, 0.6852], ["N", "4a", 0, 0.496, 0.8928]], "relaxed_in": "r²SCAN", "starting_structure": "a calculated one from the Alexandria database"}, "values": {"bulk_modulus_GPa": null, "shear_modulus_GPa": null, "young_modulus_GPa": null, "poisson_ratio": null, "elastically_stable": null, "elastic_constants_GPa": null, "density_g_per_cm3": 7.72}, "ground_state": {"method": "r²SCAN", "program": "dft", "energy_above_hull_meV_per_atom": 47, "magnetic_order": "none"}, "notes_on_the_results": {"notes": ["A strain of about 1% moves atoms by up to 0.31 Å, and that cell ends about 16 meV per atom below the relaxed crystal. So the crystal is unstable, or only a small barrier keeps it from a lower structure, and there are no reliable elastic constants. Atoms of the site Ta move furthest, one of them roughly along a, under the strain ε₃ = +1%, ε₆ = −1.5% (x along a and y in the plane of a and b).", "A linear fit to the stresses all the same gives, in GPa, C₁₁ = 279, C₁₂ = 43.4, C₁₃ = 63.5, C₂₂ = 223, C₂₃ = 109, C₃₃ = 200, C₄₄ = 99.4, C₅₅ = −71.1, C₆₆ = −17.9 (atoms relaxed under strains of about 1%, x along a and y in the plane of a and b). By those the crystal would be mechanically unstable, but such a fit can't show that it is. These numbers may be far off, and don't count as results.", "That fit includes the lower structure's stress, so its numbers aren't this crystal's.", "The remaining notes are on the crystal's structure and ground state.", "At its size, the gap in r²SCAN is typically 20 to 40% too narrow, by our tests, and can be under half the real one."]}, "run_times": {"this_property": ["r²SCAN relaxation in a fixed cell for the elastic constants, 6 runs (18 atoms, 192 k-points): from 48 s (7 steps) to 1.9 min (10 steps) on 16 vCPUs (AMD EPYC), summing to 7.5 min."]}}